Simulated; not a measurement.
{"formula": "La4InGe", "space_group": "P2_1/m", "property": "relaxed structure and formation energy", "method": {"name": "r²SCAN", "program": "dft", "known_error": "On alloys and other crystals with few anions or none in our tests, it missed measured formation enthalpies by 0.05 eV per atom and volumes by 1.5% on average. Its competing phases and elements may have used any of our builds. Put on one zero, their energies agreed within 0.13 meV per atom in nine of ten, but about one magnetic run in fifty ended in another state."}, "notes": ["A learned potential took the relaxation's first steps, and DFT finished it. No distortion of lower symmetry was looked for, except any that an order of spins or orbitals brings, so the crystal may be unstable against one.", "The hull is built from a list of measured and predicted phases of these elements, in the same method. Most of those were relaxed by a learned potential and then loosely by DFT, which in a few left the potential's cell as it was.", "The states at the Fermi level are averaged over about 0.1 eV.", "A label such as La1 counts that element's sites, in the structure's order.", "The formation energy is relative to double hcp La, tetragonal In and diamond Ge.", "Our list of phases has no other structure of this formula, so none was compared.", "r²SCAN can give a metal moments that are too large, or that the real one lacks, and can choose the wrong order."], "values": {"formation_energy_eV_per_atom": -0.591, "energy_above_hull_meV_per_atom": 44, "cohesive_energy_eV_per_atom": 4.26, "band_gap_eV": 0.0, "states_at_fermi_level_per_eV_per_atom": 0.62, "unenhanced_sommerfeld_coefficient_mJ_per_K2_per_mol_of_atoms": 1.46, "density_g_per_cm3": 6.44, "volume_Å3_per_atom": 31.93, "magnetic_order": "ferromagnetic", "kind_of_order_is_decided_in_this_method": true, "net_moment_μB_per_formula_unit": 0.54, "dimensions_of_bonding": 3, "is_polar": false, "nearest_neighbours_Å": {"La–Ge": 3.0, "La–In": 3.34}, "neighbours": {"La1": "4 Ge (1 at 3.00, 1 at 3.26 and 2 at 3.70 Å), 1 In at 3.34 Å and 9 La at 3.65 to 4.18 Å", "La2": "1 Ge at 3.22 Å, 4 In (1 at 3.48, 2 at 3.57 and 1 at 3.64 Å) and 7 La (2 at 3.70, 4 at 3.71 and 1 at 4.04 Å)", "La3": "2 Ge at 3.12 and 3.25 Å, 7 La (1 at 3.25 and 6 at 3.65 to 3.83 Å) and 3 In (1 at 3.50, 1 at 3.63 and 1 at 3.77 Å)", "In": "11 La at 3.34 to 3.77 Å", "Ge": "9 La (7 at 3.00 to 3.26 and 2 at 3.70 Å)"}, "lowest_mixture_of_other_formulas": [{"formula": "La3In", "space_group": "P6_3/mmc", "share_of_atoms": 0.5, "formation_energy_eV_per_atom": -0.392, "structure_is_by_analogy": true}, {"formula": "La4Ge3", "space_group": "I-43d", "share_of_atoms": 0.389, "formation_energy_eV_per_atom": -0.974, "structure_is_by_analogy": true}, {"formula": "La5In3", "space_group": "I4/mcm", "share_of_atoms": 0.111, "formation_energy_eV_per_atom": -0.547, "structure_is_by_analogy": true}], "energy_above_that_mixture_meV_per_atom": 44}, "structure": {"cell": {"a": 6.01, "b": 7.087, "c": 9.155, "beta": 100.68}, "sites": [["La", "2e", 0.1639, 0.25, 0.0471], ["La", "2e", 0.8021, 0.25, 0.6286], ["La", "4f", 0.3331, 0.5206, 0.7418], ["In", "2e", 0.226, 0.25, 0.4169], ["Ge", "2e", 0.6586, 0.25, 0.9503]], "relaxed_in": "r²SCAN", "before_relaxation": {"source": "a calculated one from the Alexandria database", "space_group": "P2_1/m", "cell": {"a": 6.006, "b": 7.114, "c": 9.051, "beta": 100.5}, "sites": [["La", "2e", 0.1558, 0.25, 0.0434], ["La", "2e", 0.8128, 0.25, 0.6311], ["La", "4f", 0.3408, 0.5213, 0.7411], ["In", "2e", 0.2269, 0.25, 0.4167], ["Ge", "2e", 0.6518, 0.25, 0.9545]]}}, "notes_on_the_results": {"notes": ["The La₃In in the mixture lies 6 meV per atom below a measured form, which is in space group Pm-3m (COD 1538828)."]}, "run_times": {"relaxation_and_ground_state": ["The learned potential PET-MAD, first guess at the structure, which DFT may not use (12 atoms): 13 s on 4 vCPUs (AMD EPYC).", "r²SCAN single point, 2 runs (12 atoms): 21 s (90 k-points, light settings) and 66 s (24 k-points, spin-polarised) on 4 vCPUs (AMD EPYC).", "r²SCAN single point, 19 runs: from 13 s (12 atoms, 96 k-points, spin-polarised, light settings) to 3.0 min (48 atoms, 24 k-points, spin-polarised, light settings) on 16 vCPUs (AMD EPYC), summing to 14 min.", "r²SCAN relaxation, 3 runs: from 23 s (12 atoms, 96 k-points, 7 steps) to 84 s (12 atoms, 112 k-points, spin-polarised, 6 steps) on 16 vCPUs (AMD EPYC), summing to 2.7 min.", "r²SCAN single point with band energies (12 atoms, 240 k-points, bands at 198 k-points, spin-polarised): 1.8 min on 16 vCPUs (AMD EPYC).", "Together these used 5.0 vCPU-hours."]}}